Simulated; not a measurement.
{"formula": "ScUS4", "space_group": "C2/m", "property": "altermagnetism and spin splitting", "method": {"name": "r²SCAN+rVV10", "program": "dft", "known_error": "Its classing of a given order agreed with a second analysis for all 137 antiferromagnets in our tests, so it is as sure as the calculated order and structure."}, "notes": ["The values leave out spin–orbit coupling.", "The remaining notes are on the crystal's structure and ground state.", "A partly filled 5f shell has several states in r²SCAN, and a calculation can end in one that is up to 0.1 eV per atom above the lowest, with another gap and another ranking of the magnetic orders.", "The moments on uranium are the spins alone, without the orbital moment, which opposes the spin and is usually as large or larger. The real moments on uranium, and their order, may be quite different, or they may vanish.", "r²SCAN puts the filled 5f levels of uranium too high and the empty ones too low, so the real gap may be much wider than r²SCAN's.", "With spin–orbit coupling a gap in r²SCAN+rVV10 is usually too narrow, so it needn't be nearer the real one than the gap without.", "r²SCAN+rVV10 can choose the wrong magnetic order, or give one to a crystal that really has none."], "structure": {"cell": {"a": 13.365, "b": 3.901, "c": 6.523, "beta": 119.55}, "sites": [["Sc", "2a", 0, 0, 0], ["U", "2d", 0, 0.5, 0.5], ["S", "4i", 0.1211, 0, 0.7905], ["S", "4i", 0.3836, 0, 0.7164]], "relaxed_in": "r²SCAN+rVV10", "starting_structure": "a calculated one from the Alexandria database"}, "values": {"is_altermagnet": false, "largest_spin_moment_within_a_sphere_μB": 1.19}, "ground_state": {"method": "r²SCAN+rVV10", "program": "dft", "energy_above_hull_meV_per_atom": 72, "magnetic_order": "antiferromagnetic"}, "notes_on_the_results": {"notes": ["In the calculated order, spins are opposed in all of the U–U pairs at 3.90 Å. The real crystal's pattern can be another.", "It isn't an altermagnet, since a translation takes one spin's atoms to the other's, which makes the two spins' bands the same at every k-point. None of the orders that were searched is one."]}}